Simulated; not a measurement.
{"reaction": "YMe3 → YMe2 + Me", "what": "Loss of Me from trimethylyttrium as a radical, in the gas", "ligands": {"Me": "methyl"}, "about": "Each species is calculated as one uncharged molecule in vacuum, in its lowest form found, whatever its form in a real solid, liquid or vapour. Molecules are chosen to fill series, and some have never been made.", "series": ["Loss of Me from MMe3 as a radical, in the gas", "Loss of X from YX3 as a radical, in the gas", "Loss of Me from YMeZ2 as a radical, in the gas"], "method": {"program": "The DFT code, in Gaussian basis sets, with all electrons and scalar relativity (X2C).", "structures": "Shapes, conformers and spins were searched with the learned potential OrbMol-v2. The lowest few of each spin were then relaxed in PBE0-D3(BJ), which also gave the harmonic vibrations. That used x2c-TZVPPall on C and H, and the energies' basis on other atoms.", "energies": "Single points on those structures, each with a search for lower electronic states, in x2c-TZVPPall (quadruple zeta from K on) with added diffuse functions, and with no counterpoise correction. Open shells are unrestricted, and so is a singlet where that lowers it. Each species has the spin that is lowest in ωB97M-V, which is the main method. ωB97M(2) is a double hybrid. Its second-order term can fail badly for a partly filled d shell, above all in the first row.", "CCSD(T)": "On restricted Hartree–Fock orbitals, in x2c-TZVPPall, plus MP2's change on going to x2c-QZVPPall with added diffuse functions. Hf to Hg instead have cc-pwCVTZ-PP and cc-pwCVQZ-PP, with core potentials. The valence is correlated, with any shells just under it, and the rest is frozen. It isn't extrapolated to a complete basis.", "thermal_terms": "An ideal gas at 1 bar, of rigid rotors with PBE0-D3(BJ)'s unscaled harmonic vibrations. The entropy of modes under about 100 cm⁻¹ is damped by Grimme's formula. Only one conformer counts, so entropies and free energies of floppy molecules are rough. All the methods share these terms, and the spin–orbit shift.", "charges_and_bond_orders": "Intrinsic charges and spin populations come from the DFT code's own form of intrinsic atomic orbitals, and bond orders are Wiberg–Mayer indices in similar orbitals.", "spin_orbit_coupling": "Its shift is that of self-consistent two-component PBE0, in a triple-zeta basis with spin–orbit core potentials on heavy atoms. A light degenerate radical has its first-order lowering instead, and a free F, Cl or Br atom has its hydride's shift plus that lowering (an atom's from the DFT code's built-in PBE atom)."}, "check_against_measurements": "This reaction counts as unchecked, as the check had too few cases like it. On 30 measured transition metals' bond enthalpies (nearly all to F, Cl or methyl, and none of them to Zr or Hf), ωB97M-V is off by a mean of 18 kJ/mol (4.8%), and passes the marks that were set beforehand.", "check_of_the_search": "Of 139 random reactions that were searched again, with 2.5 times the effort and other random starts, 0 of 263 species and 2 of 32 saddles came out over 4 kJ/mol lower. The largest fall in a barrier was 41 kJ/mol (13%). The reaction enthalpies moved by a mean of 0.1 kJ/mol (0.04%). That leaves out 1 whose repeat hadn't ended.", "products_less_reactants": {"enthalpy_at_298_K_kJ_per_mol": {"ωB97M-V": 280.5, "PBE0-D3(BJ)": 261.7, "r²SCAN-D4": 250.1, "ωB97M(2)": 268.6, "CCSD(T)": 273.3}, "agreement": "The 5 values agree on its sign. They span 30 kJ/mol, or 11% of ωB97M-V's.", "its_parts_kJ_per_mol": {"ωB97M-V electronic energy": 287.9, "spin–orbit shift": 0.0, "PBE0-D3(BJ) zero-point energy": -9.1, "heating to 298 K": 1.7}, "PBE0-D3(BJ)_entropy_at_298_K_J_per_mol_K": 138, "ωB97M-V_Gibbs_energy_at_1_bar_kJ_per_mol": {"298 K": 239, "500 K": 209, "700 K": 180}, "D3(BJ)_dispersion's_part_of_PBE0's_value_kJ_per_mol": 3.3}, "the_broken_bond_in_PBE0-D3(BJ)": {"ligand": "Me", "distances_Å": {"Y–C": 2.338}, "bond_order": 0.81, "relaxed_force_constant_N_per_m": 141, "ligand's_intrinsic_charge_e": -0.48, "ligand's_Bader_charge_e": -0.67, "electronic_energy_to_part_the_unrelaxed_fragments_kJ_per_mol": 313, "their_relaxation_afterwards_kJ_per_mol": {"the rest": -1, "the ligand": -44}}, "ceilings_on_the_rate": {"method": "A rough ceiling, as no path was searched: the equilibrium constant, times the rate at which the two products would rejoin if every collision of hard spheres 5 Å across did so, and at most kT/h. A barrier to rejoining, a change of spin or the need to line up makes the real rate lower, perhaps by powers of ten. It's the forward rate alone, in the high-pressure limit, so a small molecule at a reactor's pressure can be far slower, and a surface far faster. The rates aren't checked against measurements, and an error of 10 kJ/mol changes one 8-fold at 300 °C. The methods share their entropies, whose error can be tenfold too, and isn't in the spread.", "200 °C": {"log10_of_the_rate_per_s": {"ωB97M-V": -13.5, "PBE0-D3(BJ)": -11.5, "r²SCAN-D4": -10.2, "ωB97M(2)": -12.2, "CCSD(T)": -12.7}, "spread_across_methods_in_powers_of_ten": 3.4, "in_ωB97M-V": {"set_by": "the products' parting", "ΔH_kJ_per_mol": 279, "log10_of_the_prefactor_of_exp(−ΔH/RT)_per_s": 17.3}}, "300 °C": {"log10_of_the_rate_per_s": {"ωB97M-V": -8.1, "PBE0-D3(BJ)": -6.4, "r²SCAN-D4": -5.3, "ωB97M(2)": -7.0, "CCSD(T)": -7.5}, "spread_across_methods_in_powers_of_ten": 2.8, "in_ωB97M-V": {"set_by": "the products' parting", "ΔH_kJ_per_mol": 278, "log10_of_the_prefactor_of_exp(−ΔH/RT)_per_s": 17.2}}, "400 °C": {"log10_of_the_rate_per_s": {"ωB97M-V": -4.3, "PBE0-D3(BJ)": -2.8, "r²SCAN-D4": -1.9, "ωB97M(2)": -3.4, "CCSD(T)": -3.7}, "spread_across_methods_in_powers_of_ten": 2.4, "in_ωB97M-V": {"set_by": "the products' parting", "ΔH_kJ_per_mol": 277, "log10_of_the_prefactor_of_exp(−ΔH/RT)_per_s": 17.2}}}, "species": [{"species": "YMe3", "name": "trimethylyttrium", "formula": "C3H9Y", "spin": "singlet", "starts_relaxed": {"by the learned potential": 16, "by DFT, until clearly higher": 1}, "in_PBE0-D3(BJ)": {"bonds_to_the_centre": [{"ligand": "Me", "count": 3, "distances_Å": {"Y–C": 2.338}, "bond_order": 0.81, "relaxed_force_constant_N_per_m": 141, "ligand's_intrinsic_charge_e": -0.48}], "angles_degrees": {"C–Y–C": [112]}, "centre's_charge_e": {"intrinsic": 1.43, "Bader": 2.0}, "dipole_moment_D": 3.74, "highest_filled_level_eV": -6.37, "orbital_gap_eV": 4.61, "zero_point_energy_kJ_per_mol": 259.4, "entropy_at_298_K_J_per_mol_K": 398, "strongest_harmonic_infrared_bands_[cm⁻¹,km/mol]": [[410, 77], [487, 201], [1140, 50], [3059, 87], [3076, 59]], "atoms_Å": "Y 0.000 0.000 0.000; C 1.477 -1.759 -0.440; H 2.182 -1.508 -1.243; H 2.077 -2.013 0.443; H 0.980 -2.689 -0.750; C -0.001 0.613 2.257; H 0.247 1.673 2.391; H 0.734 0.038 2.835; H -0.970 0.460 2.756; C 0.351 1.830 -1.413; H 1.197 1.662 -2.092; H -0.510 2.073 -2.051; H 0.577 2.741 -0.845"}}, {"species": "YMe2", "name": "dimethylyttrium", "formula": "C2H6Y", "spin": "doublet", "⟨S²⟩_in_ωB97M-V": 0.751, "starts_relaxed": {"by the learned potential": 16, "by DFT, until clearly higher": 1}, "in_PBE0-D3(BJ)": {"bonds_to_the_centre": [{"ligand": "Me", "count": 2, "distances_Å": {"Y–C": 2.307}, "bond_order": 0.86, "relaxed_force_constant_N_per_m": 153, "ligand's_intrinsic_charge_e": -0.45}], "angles_degrees": {"C–Y–C": [112]}, "centre's_charge_e": {"intrinsic": 0.89, "Bader": 1.31}, "centre's_intrinsic_spin_population": 0.98, "dipole_moment_D": 1.93, "highest_filled_level_eV": -4.2, "orbital_gap_eV": 2.38, "zero_point_energy_kJ_per_mol": 172.1, "entropy_at_298_K_J_per_mol_K": 342, "strongest_harmonic_infrared_bands_[cm⁻¹,km/mol]": [[446, 74], [492, 37], [1139, 63], [1419, 26], [2978, 18]], "atoms_Å": "Y 0.000 0.000 0.000; C -0.316 0.388 -2.252; H -1.368 0.533 -2.527; H 0.229 1.282 -2.587; H 0.058 -0.453 -2.854; C -1.996 -0.072 1.154; H -2.110 -1.025 1.691; H -2.883 0.044 0.519; H -2.040 0.723 1.912"}}, {"species": "Me", "name": "methyl radical", "formula": "CH3", "smiles": "[CH3]", "spin": "doublet", "⟨S²⟩_in_ωB97M-V": 0.753}], "run_times": ["search over shapes, conformers and spins, with the learned potential OrbMol-v2, 3 runs (4 to 13 atoms): 14 to 56 s each on 4 vCPUs (AMD EPYC).", "PBE0-D3(BJ) relaxations and vibrations, in the DFT code, 3 runs (4 to 13 atoms): 14 to 414 s each on 4 vCPUs (AMD EPYC, Intel Xeon).", "single points in four functionals, with PBE0's charges and bond orders, in the DFT code, 3 runs (4 to 13 atoms): 15 to 169 s each on 4 vCPUs (AMD EPYC).", "PBE0 single points without and with spin–orbit coupling, in the DFT code, 3 runs (4 to 13 atoms): 3 to 49 s each on 4 vCPUs (AMD EPYC).", "CCSD(T) in a triple-zeta basis, and MP2 in a quadruple-zeta one, in the DFT code (13 atoms): 45 s on 16 vCPUs (AMD EPYC).", "CCSD(T) in a triple-zeta basis, and MP2 in a quadruple-zeta one, in the DFT code (9 atoms): 107 s on 8 vCPUs (AMD EPYC).", "CCSD(T) in a triple-zeta basis, and MP2 in a quadruple-zeta one, in the DFT code (4 atoms): 4 s on 4 vCPUs (AMD EPYC).", "PBE0-D3(BJ) single points of the two unrelaxed fragments, in the DFT code (9 atoms): 14 s on 4 vCPUs (AMD EPYC)."]}